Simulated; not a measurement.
{"formula": "Sc5Ga2Ge2", "space_group": "Cmce", "property": "relaxed structure and formation energy", "method": {"name": "r²SCAN", "program": "dft", "known_error": "On alloys and other crystals with few anions or none in our tests, it missed measured formation enthalpies by 0.05 eV per atom and volumes by 1.5% on average. Its competing phases and elements may have used any of our builds. Put on one zero, their energies agreed within 0.13 meV per atom in nine of ten, but about one magnetic run in fifty ended in another state."}, "notes": ["A learned potential took the relaxation's first steps, and DFT finished it. No distortion of lower symmetry was looked for, except any that an order of spins or orbitals brings, so the crystal may be unstable against one.", "The hull is built from a list of measured and predicted phases of these elements, in the same method. Most of those were relaxed by a learned potential and then loosely by DFT, which in a few left the potential's cell as it was.", "In our tests the cohesive energies of 22 transition metals missed by 0.4 eV per atom on average, and a compound carries its elements' errors in proportion.", "The states at the Fermi level are averaged over about 0.1 eV.", "A label such as Sc1 counts that element's sites, in the structure's order.", "The formation energy is relative to hcp Sc (ferromagnetic in r²SCAN, unlike the real metal; the moments lower that metal by about 40 meV per Sc atom), α-Ga and diamond Ge.", "Our list of phases has no other structure of this formula, so none was compared."], "values": {"formation_energy_eV_per_atom": -0.777, "energy_above_hull_meV_per_atom": 43, "cohesive_energy_eV_per_atom": 4.51, "band_gap_eV": 0.0, "states_at_fermi_level_per_eV_per_atom": 0.45, "unenhanced_sommerfeld_coefficient_mJ_per_K2_per_mol_of_atoms": 1.06, "density_g_per_cm3": 4.64, "volume_Å3_per_atom": 20.24, "magnetic_order": "none", "dimensions_of_bonding": 3, "is_polar": false, "nearest_neighbours_Å": {"Ga–Ga": 2.53, "Sc–Ge": 2.8, "Sc–Ga": 2.85}, "neighbours": {"Sc1": "4 Ga (2 at 2.85 and 2 at 2.88 Å), 2 Ge at 2.85 Å and 8 Sc (4 at 3.31 and 4 at 3.32 Å)", "Sc2": "3 Ge (1 at 2.80, 1 at 2.82 and 1 at 2.83 Å), 3 Ga (1 at 2.85, 1 at 2.91 and 1 at 2.94 Å) and 4 Sc at 3.27 to 3.54 Å", "Ga": "1 Ga at 2.53 Å and 8 Sc at 2.85 to 2.94 Å", "Ge": "7 Sc at 2.80 to 2.85 Å"}, "shortest_distances_of_other_pairs_Å": {"Ge–Ge": 3.81}, "lowest_mixture_of_other_formulas": [{"formula": "ScGa", "space_group": "Cmcm", "share_of_atoms": 0.41, "formation_energy_eV_per_atom": -0.683, "structure_is_from": "the Materials Project"}, {"formula": "Sc5Ge3", "space_group": "P6_3/mcm", "share_of_atoms": 0.41, "formation_energy_eV_per_atom": -0.919, "structure_is_from": "the Materials Project"}, {"formula": "Sc11Ga2Ge8", "space_group": "I4/mmm", "share_of_atoms": 0.179, "formation_energy_eV_per_atom": -0.907, "structure_is_by_analogy": true}], "energy_above_that_mixture_meV_per_atom": 43}, "structure": {"cell": {"a": 13.943, "b": 7.274, "c": 7.185}, "sites": [["Sc", "4a", 0, 0, 0], ["Sc", "16g", 0.1401, 0.1743, 0.3285], ["Ga", "8f", 0, 0.1239, 0.6237], ["Ge", "8d", 0.2046, 0, 0]], "relaxed_in": "r²SCAN", "before_relaxation": {"source": "a guess, made by putting other elements into a known structure and scaling its cell", "space_group": "Cmce", "cell": {"a": 14.318, "b": 7.228, "c": 7.297}, "sites": [["Sc", "4a", 0, 0, 0], ["Sc", "16g", 0.146, 0.1756, 0.3294], ["Ga", "8f", 0, 0.1133, 0.6136], ["Ge", "8d", 0.2009, 0, 0]]}}, "notes_on_the_results": {"notes": ["No lower state came from starting with parallel spins."]}, "run_times": {"relaxation_and_ground_state": ["The learned potential PET-MAD, first guess at the structure, which DFT may not use (18 atoms): 14 s on 4 vCPUs (AMD EPYC).", "r²SCAN single point, 2 runs (18 atoms): 42 s (36 k-points, spin-polarised) and 50 s (128 k-points, light settings) on 4 vCPUs (Intel Xeon).", "r²SCAN single point, 3 runs (18 atoms): from 24 s to 32 s (both of those: 128 k-points, spin-polarised, light settings) on 16 vCPUs (Intel Xeon), summing to 86 s.", "r²SCAN relaxation (18 atoms, 5×5×5 k-mesh, 5 steps): 19 s on 16 vCPUs (Intel Xeon).", "r²SCAN single point with band energies (18 atoms, 128 k-points, bands at 127 k-points): 37 s on 16 vCPUs (Intel Xeon).", "Together these used 45 vCPU-minutes."]}}